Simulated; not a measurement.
{"formula": "Sc2Mg2PdPt2Zn", "space_group": "P-4m2", "property": "electric field gradients and quadrupole couplings", "method": {"name": "r²SCAN", "program": "our DFT code", "known_error": "These runs use's own PAW data, which differ from the ground state's."}, "notes": ["The gradients are for atoms at rest. Vzz is the tensor's principal value of largest size. A coupling is the size of eQVzz/h, for the isotope's tabulated quadrupole moment Q (Stone, IAEA, INDC(NDS)-0833, 2021). A site's number counts its element's sites in the structure's order.", "Spin–orbit coupling is left out, which can move the gradients at and beside Pt. In our tests it moved some heavy elements' by next to nothing, and Bi's in Bi₂Se₃ by over half."], "caution": "Some of these results are doubtful; see the notes after them.", "structure": {"cell": {"a": 4.555, "c": 6.493}, "sites": [["Sc", "2g", 0, 0.5, 0.2454], ["Mg", "2g", 0, 0.5, 0.7507], ["Pd", "1a", 0, 0, 0], ["Pt", "1b", 0.5, 0.5, 0], ["Pt", "1d", 0, 0, 0.5], ["Zn", "1c", 0.5, 0.5, 0.5]], "relaxed_in": "r²SCAN", "starting_structure": "a calculated one from the Open Quantum Materials Database"}, "values": {"sites": {"Sc": {"Vzz_1e21_V_per_m2": 0.53, "asymmetry": 0.83, "isotope": "45Sc", "quadrupole_coupling_size_MHz": 2.83, "highest_NQR_line_MHz": 0.561}, "Mg": {"Vzz_1e21_V_per_m2": 0.23, "asymmetry": 0.27, "isotope": "25Mg", "quadrupole_coupling_size_MHz": 1.12, "highest_NQR_line_MHz": 0.333}, "Pd": {"Vzz_1e21_V_per_m2": 0.1, "asymmetry": 0.0, "isotope": "105Pd", "quadrupole_coupling_size_MHz": 1.52, "highest_NQR_line_MHz": 0.456}, "Pt1": {"Vzz_1e21_V_per_m2": -4.53, "asymmetry": 0.0, "Vzz_axis": "along c"}, "Pt2": {"Vzz_1e21_V_per_m2": 2.58, "asymmetry": 0.0, "Vzz_axis": "along c"}, "Zn": {"Vzz_1e21_V_per_m2": 0.18, "asymmetry": 0.0, "isotope": "67Zn", "quadrupole_coupling_size_MHz": 0.519, "highest_NQR_line_MHz": 0.156}}}, "ground_state": {"method": "r²SCAN", "program": "our DFT code", "energy_above_hull_meV_per_atom": 35, "magnetic_order": "none"}, "notes_on_the_results": {"notes": ["At Pt1, a coarser mesh of k-points changes the gradient by 8%.", "At Pt2, a coarser mesh of k-points changes the gradient by 15%.", "By Löwdin's projections in our DFT code, Pt1's d orbitals hold 9.19 electrons, and dxy + dx²−y² − (dxz + dyz)/2 − dz² is −0.02, with z along the axis of Vzz; Pt2's d orbitals hold 9.21 electrons, and dxy + dx²−y² − (dxz + dyz)/2 − dz² is +0.01, with z along the axis of Vzz. These counts move charge from anions to cations, so they compare only between sites with like neighbours, and to about 0.03 electron. A positive imbalance makes Vzz more positive, but uneven p orbitals, which aren't counted, often outweigh it.", "The gradient at Pd, Pt1 and Pt2 is what is left of large parts that cancel. In our repeats of gradients over 0.3 × 10²¹ V/m² that passed our other checks, our DFT code's and VASP's sizes differed by over a quarter at 3 of 36 sites of Pd.", "At Sc, Mg, Pd and Zn, a coarser mesh of k-points may change the gradient by up to a quarter, or by 0.04 × 10²¹ V/m² where it is small.", "We haven't compared a gradient at Pt1 and Pt2 with measurement, so the known error doesn't cover it.", "Where the asymmetry is near 1, Vzz's sign and axis say little."]}, "run_times": {"this_property": ["Our DFT code, r²SCAN single point with electric field gradients (8 atoms, 2,916 k-points): 5.4 min on 4 vCPUs (Intel Xeon).", "Our DFT code, r²SCAN single point with electric field gradients on a coarser k-mesh as a check (8 atoms, 1,372 k-points): 2.0 min on 4 vCPUs (Intel Xeon).", "Our DFT code, r²SCAN single point (8 atoms, 640 k-points): 34 s on 4 vCPUs (AMD EPYC).", "Together these used 32 vCPU-minutes."]}}